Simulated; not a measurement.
{"formula": "C12H8N2O5", "space_group": "C2/c", "property": "band gap", "method": {"name": "HSE06, without phonons or spin–orbit coupling, but for the values that name the coupling", "program": "dft", "known_error": ""}, "structure": {"cell": {"a": 12.288, "b": 9.175, "c": 9.514, "beta": 92.59}, "sites": [["C", "8f", 0.0088, 0.2482, 0.0894], ["C", "8f", 0.0317, 0.3143, 0.5322], ["C", "8f", 0.0407, 0.1208, 0.3653], ["C", "8f", 0.1202, 0.2521, 0.6064], ["C", "8f", 0.1282, 0.0573, 0.4411], ["C", "8f", 0.1683, 0.1232, 0.5635], ["H", "8f", 0.0057, 0.4112, 0.9274], ["H", "8f", 0.079, 0.293, 0.1471], ["H", "8f", 0.1639, 0.0427, 0.9035], ["H", "8f", 0.2369, 0.077, 0.6237], ["O", "4e", 0, 0.0461, 0.25], ["O", "8f", 0.1333, 0.4529, 0.7505], ["O", "8f", 0.2306, 0.2636, 0.8088], ["N", "8f", 0.1641, 0.3271, 0.7299]], "relaxed_in": "r²SCAN+rVV10", "starting_structure": "a measured one from the Crystallography Open Database"}, "values": {"band_gap_eV": 2.94, "gap_type": "direct", "valence_top_at": "Γ", "conduction_bottom_at": "Γ", "least_direct_gap_eV": 2.94, "band_gap_with_spin_orbit_eV": 2.94}, "ground_state": {"method": "r²SCAN+rVV10", "program": "dft", "energy_above_hull_meV_per_atom": 482, "band_gap_eV": 2.19, "magnetic_order": "none"}, "notes_on_the_results": {"notes": ["Spin–orbit coupling doesn't change the gap in r²SCAN on this structure, and so is taken not to change HSE06's."]}, "run_times": {"this_property": ["HSE06 single point with band energies (54 atoms, 18 k-points, bands at 5 k-points): 30 s on 16 vCPUs (AMD EPYC).", "r²SCAN single point, 2 runs (54 atoms): 5 s (18 k-points) and 17 s (72 k-points) on 16 vCPUs.", "r²SCAN single point with band energies, 2 runs (54 atoms, 18 k-points): 16 s (bands at 13 k-points) and 18 s (bands at 51 k-points) on 16 vCPUs (Intel Xeon).", "r²SCAN+SOC single point with band energies (54 atoms, 18 k-points, with a search for the band edges over many further k-points): 23 s on 16 vCPUs (Intel Xeon).", "Together these used 29 vCPU-minutes.", "Of these, the runs added for a study of the band edges with spin–orbit coupling (methods run: r²SCAN, r²SCAN+SOC) used 21 vCPU-minutes.", "A calculation may also rest on runs that weren't added for it."]}}